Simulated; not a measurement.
{"formula": "V2Mo2C3", "space_group": "C2/m", "property": "relaxed structure and formation energy", "method": {"name": "r²SCAN", "program": "dft", "known_error": "On alloys and other crystals with few anions or none in our tests, it missed measured formation enthalpies by 0.05 eV per atom and volumes by 1.5% on average. Its competing phases and elements may have used one too. Put on one zero, their energies agreed within 0.13 meV per atom in nine of ten, but about one magnetic run in fifty ended in another state."}, "notes": ["A learned potential took the relaxation's first steps, and DFT finished it. No distortion of lower symmetry was looked for, except any that an order of spins or orbitals brings, so the crystal may be unstable against one.", "The hull is built from a list of measured and predicted phases of these elements, in the same method. Most of those were relaxed by a learned potential and then loosely by DFT, which in a few left the potential's cell as it was.", "In our tests the cohesive energies of 22 transition metals missed by 0.4 eV per atom on average, and a compound carries its elements' errors in proportion.", "The states at the Fermi level are averaged over about 0.1 eV.", "A label such as C1 counts that element's sites, in the structure's order.", "The formation energy is relative to bcc V, bcc Mo and graphite.", "Our list of phases has no other structure of this formula, so none was compared."], "structure": {"cell": {"a": 9.755, "b": 2.971, "c": 5.173, "beta": 99.17}, "sites": [["V", "4i", 0.3721, 0, 0.1112], ["Mo", "4i", 0.128, 0, 0.3694], ["C", "2a", 0, 0, 0], ["C", "4i", 0.25, 0, 0.7588]], "relaxed_in": "r²SCAN", "before_relaxation": {"source": "a calculated one from the Alexandria database", "space_group": "C2/m", "cell": {"a": 9.807, "b": 2.989, "c": 5.209, "beta": 99.34}, "sites": [["V", "4i", 0.372, 0, 0.1104], ["Mo", "4i", 0.1295, 0, 0.368], ["C", "2a", 0, 0, 0], ["C", "4i", 0.2487, 0, 0.7588]]}}, "values": {"formation_energy_eV_per_atom": -0.352, "energy_above_hull_meV_per_atom": 63, "cohesive_energy_eV_per_atom": 6.56, "band_gap_eV": 0.0, "states_at_fermi_level_per_eV_per_atom": 0.5, "unenhanced_sommerfeld_coefficient_mJ_per_K2_per_mol_of_atoms": 1.17, "density_g_per_cm3": 7.4, "volume_Å3_per_atom": 10.57, "magnetic_order": "none", "dimensions_of_bonding": 3, "is_polar": false, "nearest_neighbours_Å": {"V–C": 2.01, "Mo–C": 2.08}, "neighbours": {"V": "5 C (1 at 2.01 and 4 at 2.08 Å), 5 V (2 at 2.89, 1 at 2.91 and 2 at 2.97 Å) and 7 Mo at 2.90 to 3.07 Å", "Mo": "4 C (2 at 2.08, 1 at 2.11 and 1 at 2.17 Å), 7 V at 2.90 to 3.07 Å and 5 Mo (2 at 2.94, 2 at 2.97 and 1 at 3.02 Å)", "C1": "4 V at 2.08 Å and 2 Mo at 2.11 Å", "C2": "3 V (1 at 2.01 and 2 at 2.08 Å) and 3 Mo (2 at 2.08 and 1 at 2.17 Å)"}, "lowest_mixture_of_other_formulas": [{"formula": "V6C5", "space_group": "P3_112", "share_of_atoms": 0.524, "formation_energy_eV_per_atom": -0.662, "structure_is_from": "the Materials Project"}, {"formula": "Mo2C", "space_group": "Pbcn", "share_of_atoms": 0.286, "formation_energy_eV_per_atom": -0.132, "structure_is_from": "the Materials Project"}, {"formula": "MoC", "space_group": "P-6m2", "share_of_atoms": 0.191, "formation_energy_eV_per_atom": -0.159, "structure_is_from": "the Materials Project"}], "energy_above_that_mixture_meV_per_atom": 63}, "notes_on_the_results": {"notes": ["Through its 5 C, V shares edges with 5 V and 3 Mo, and corners with 2 V (V–C–V 180°) and 7 Mo. Through its 4 C, Mo shares edges with 3 V and 2 Mo, and corners with 7 V and 3 Mo (Mo–C–Mo 91 to 180°).", "No lower state came from starting with parallel or opposed spins."]}, "run_times": {"relaxation_and_ground_state": ["The learned potential PET-OMat, first guess at the structure, which DFT may not use (7 atoms): 7 s on 4 vCPUs (Intel Xeon).", "r²SCAN single point, 7 runs (7 atoms): from 7 s (432 k-points, light settings) to 19 s (432 k-points, spin-polarised, light settings) on 4 vCPUs (AMD EPYC), summing to 79 s.", "r²SCAN single point, 5 runs: from 8 s (7 atoms, 1,250 k-points) to 14 s (14 atoms, 216 k-points, spin-polarised, light settings) on 16 vCPUs (AMD EPYC), summing to 54 s.", "r²SCAN relaxation (7 atoms, 600 k-points, 7 steps): 12 s on 16 vCPUs (AMD EPYC).", "r²SCAN single point with band energies (7 atoms, 648 k-points, bands at 807 k-points): 9 s on 16 vCPUs (AMD EPYC).", "Together these used 26 vCPU-minutes."]}}